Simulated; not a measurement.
{"formula": "Sr2YbNbO6", "space_group": "P2_1/c", "property": "phonon spectrum", "method": {"name": "harmonic phonons by finite displacements in r²SCAN", "program": "The DFT code for the forces and phonopy 4.13 for the interpolation, with our own scripts for the force constants and sums", "known_error": "Our tests against measurement had no spectrum whose electrons changed their state."}, "notes": ["Wavevectors q are in the reciprocal axes of the conventional cell.", "The values leave out spin–orbit coupling.", "The remaining notes are on the crystal's structure and ground state.", "r²SCAN binds trivalent Yb too weakly, by about 0.6 eV for each Yb atom beyond its usual error, and divalent YbCl₂ by 0.4, in our tests against measurement. It also puts Yb's filled 4f levels too high, which narrows the gap of a compound of divalent Yb or closes it.", "Beside the open 4f shell of trivalent Ce, Eu or Yb, the gap in r²SCAN usually opens at the 4f levels, and was 4 to 8 times too narrow in our tests on five oxides.", "With spin–orbit coupling a gap in r²SCAN is usually too narrow, so it needn't be nearer the real one than the gap without.", "r²SCAN can choose the wrong magnetic order, or give one to a crystal that really has none."], "caution": "Some of these results are doubtful; see the notes after them.", "structure": {"cell": {"a": 5.787, "b": 5.833, "c": 10.012, "beta": 125.1}, "sites": [["Sr", "4e", 0.2572, 0.0334, 0.7498], ["Yb", "2a", 0, 0, 0], ["Nb", "2d", 0.5, 0, 0.5], ["O", "4e", 0.1865, 0.0221, 0.2631], ["O", "4e", 0.2659, 0.7023, 0.0385], ["O", "4e", 0.3433, 0.226, 0.0429]], "relaxed_in": "r²SCAN", "starting_structure": "a measured one from the Crystallography Open Database"}, "values": {"has_imaginary_modes": null, "highest_frequency_cm-1": null, "mean_frequency_cm-1": null, "zero_point_energy_meV_per_atom": null, "vibrational_entropy_J_per_K_mol_atoms": null, "isochoric_heat_capacity_J_per_K_mol_atoms": null}, "ground_state": {"method": "r²SCAN", "program": "dft", "energy_above_hull_meV_per_atom": 0, "magnetic_order": "antiferromagnetic"}, "notes_on_the_results": {"notes": ["The spectrum isn't settled, since shifts of the atoms by about 0.003 Å changed the energy or the moments by more than harmonic forces allow.", "So the following numbers, which the forces give all the same, don't count as values. They may be far off, and show neither that the crystal is stable nor that it would distort. They were found by frozen waves at 8 distinct wavevectors, interpolated by phonopy from a superlattice that is at least 11 Å across. The lowest mode is 63i cm⁻¹ at Γ.", "At Γ the optical modes are at 63i, 48, 86, 89, 100, 106, 114, 115, 117, 124, 125, 141, 141, 142, 147, 153, 154, 157, 171, 172, 178, 190, 193, 197, 201, 233, 242, 243, 259, 275, 286, 296, 303, 308, 312, 318, 346, 359, 367, 374, 389, 403, 411, 434, 461, 491, 500, 504, 510, 517, 520, 528, 537, 551, 697, 771 and 784 cm⁻¹. That is without the field of a longitudinal wave, which raises no mode above the highest. No mode elsewhere is higher.", "On the zone's boundary, where a wave doubles the cell, the lowest mode at each point is 58i cm⁻¹ at q = (0, 1/2, 1/2), 20 cm⁻¹ at q = (1/2, 0, 0), 26 cm⁻¹ at q = (1/2, 0, 1/2), 52 cm⁻¹ at q = (0, 0, 1/2), 66 cm⁻¹ at q = (1/2, 1/2, 1/2), 77 cm⁻¹ at q = (1/2, 1/2, 0) and 77 cm⁻¹ at q = (0, 1/2, 0).", "With every imaginary mode, which is 0.2% of all, taken as a real one of the same size, the sums over the zone give a mean frequency of 294 cm⁻¹, a zero-point energy of 54.7 meV per atom, and at 298 K an entropy of 24.4 and a heat capacity of 20.5 J/(K·mol of atoms). The lowest gap in the spectrum runs from 470 to 491 cm⁻¹.", "The remaining notes are on the crystal's structure and ground state.", "The ground state's band edges weren't searched for again with spin–orbit coupling, so its gap with that may be too wide."]}, "run_times": {"this_property": ["r²SCAN single point, 48 runs (spin-polarised): from 4.6 min (40 atoms, 48 k-points) to 48 min (80 atoms, 24 k-points) on 16 vCPUs (AMD EPYC), summing to 16 h.", "r²SCAN single point, 97 runs (spin-polarised): from 6.2 min (40 atoms, 48 k-points) to 2.4 h (80 atoms, 24 k-points) on 32 vCPUs, summing to 43 h.", "r²SCAN single point, with its SCF unconverged, 111 runs (spin-polarised): from 14 min (40 atoms, 48 k-points) to 1.9 h (80 atoms, 24 k-points) on 16 vCPUs, summing to 69 h.", "PBEsol+U single point, 2 runs (40 atoms, 16 k-points, spin-polarised): 2.5 to 4.0 min each on 4 vCPUs (AMD EPYC).", "PBEsol+U single point (40 atoms, 80 k-points, spin-polarised): 2.7 min on 16 vCPUs (Intel Xeon).", "PBEsol+U search for the lowest filling of the orbitals (40 atoms, 9 k-points, spin-polarised, light settings): 7.5 min on 4 vCPUs (AMD EPYC).", "PBEsol+U relaxation (40 atoms, 16 k-points, spin-polarised, 6 steps): 3.7 min on 16 vCPUs (AMD EPYC).", "PBEsol+U single point with band energies, 2 runs (40 atoms, 80 k-points, spin-polarised): 2.3 min (bands at 46 k-points) and 2.4 min (bands at 56 k-points) on 16 vCPUs (AMD EPYC).", "PBEsol+U DFPT permittivity and Born charges with their ground state (40 atoms, 32 k-points, 128-point k-mesh for the field's response in a reduced basis, spin-polarised): 14 min on 32 vCPUs (Intel Xeon).", "phonopy, phonon spectrum and thermal properties from given force constants (20 atoms): 6 s on 4 vCPUs (AMD EPYC).", "Together these used 2743 vCPU-hours."]}}